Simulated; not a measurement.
{"formula": "HoSF", "space_group": "P4/nmm", "property": "Bader charges", "method": {"name": "r²SCAN, with Bader's analysis of the density", "program": "our DFT code", "known_error": "In our tests on ten compounds of lanthanides with 4f in the core, our DFT code's charge on the lanthanide was 0.03 to 0.08 e higher than VASP's, and no other element's differed by more."}, "notes": ["A Bader charge is not an oxidation state: in a salt it's usually smaller, and in an alloy it also counts how the atoms share the space.", "Our own script averages the atoms' charges, and gives any maximum of the density on a bond between two like atoms of a non-metal or metalloid to those atoms.", "The remaining notes are on the crystal's structure and ground state.", "Ho is calculated as trivalent, with its 4f electrons held in the core, so their moment and levels are left out. Its PAW file is pslibrary's, regenerated with an added f projector that was set by agreement with VASP.", "The gap in r²SCAN is typically 20 to 30% too narrow, by our tests."], "caution": "The crystal's structure or ground state is in some doubt; see the notes after the results.", "structure": {"origin_choice": 2, "cell": {"a": 3.743, "c": 6.776}, "sites": [["Ho", "2c", 0.25, 0.25, 0.226], ["S", "2c", 0.25, 0.25, 0.6453], ["F", "2a", 0.75, 0.25, 0]], "relaxed_in": "r²SCAN", "starting_structure": "a measured one from the Crystallography Open Database"}, "values": {"mean_charges_e": {"Ho": 2.11, "S": -1.28, "F": -0.84}, "mean_basin_volumes_Å3": {"Ho": 13.4, "S": 23.1, "F": 10.9}}, "ground_state": {"method": "r²SCAN", "program": "our DFT code", "energy_above_hull_meV_per_atom": 0, "magnetic_order_without_4f_moments": "none"}, "notes_on_the_results": {"notes": ["The remaining notes are on the crystal's structure and ground state.", "Learned potentials relaxed some other structures of this formula and put them higher, and DFT didn't calculate them, so one may still be lower."]}, "run_times": {"this_property": ["Our DFT code, r²SCAN single point with Bader charges (6 atoms, 384 k-points): 7 s on 4 vCPUs (AMD EPYC)."]}}